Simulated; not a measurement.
{"formula": "NaPrO2", "space_group": "I4_1/amd", "property": "point defect", "of": {"defect": "Zr on Pr's site"}, "method": {"name": "DD-RSH-CAM supercell at one k-point, with the atoms held where r²SCAN left them after a search in PBEsol, and corrected for its size", "program": "VASP 6.6.1, with our DFT code for the band gap and the permittivities, and pydefect 0.10.1 for the correction", "known_error": "Seventeen donors' levels were 0.19 eV from measured ones on average, but the six deeper than 0.1 eV were 0.4 off and the worst 1.7."}, "notes": ["Charges from +1 to −1 were calculated, in a supercell of 64 atoms whose images lie 9.6 Å apart. There, at one mean-value k-point, away from Γ, VASP relaxed nine defect structures with PBEsol, and then, with r²SCAN, the best at each charge that the defect held. A relaxation stops, often at its first step in the second functional, once it is predicted to gain under 4 meV more in the first or 8 meV in the second, and that gain is counted. One that runs out of steps may have up to 50 meV left. The size correction (after Kumagai and Oba) uses a static permittivity of 14 to 27 by axis.", "Only the nearest neighbours are listed, so longer bonds may be left out.", "In our tests on nine oxides of Zn, Cd or main-group metals, DD-RSH-CAM's gap was always wider than the measured one, by 0.7 eV on average. So this gap may be too wide, and levels may lie nearer one edge or both than is given.", "The remaining notes are on the crystal's structure and ground state.", "Pr is calculated as trivalent, with its 4f electrons held in the core, so their moment and levels are left out. Its PAW file is pslibrary's, regenerated with an added f projector that was set by agreement with VASP.", "Pr's filled 4f level can really lie above the anions' bands, and narrow the gap greatly.", "The gap in r²SCAN is usually too narrow, unless a real 4f level lies inside it."], "caution": "Some of these results are doubtful; see the notes after them.", "values": {"host_band_gap_eV": 6.3, "stable_charges": [1, 0], "further_charges_may_be_stable": true, "transition_levels": [{"charges": "+1/0", "above_valence_band_eV": null, "below_conduction_band_eV": null}]}, "structure": {"origin_choice": 2, "cell": {"a": 4.784, "c": 11.135}, "sites": [["Na", "4a", 0, 0.75, 0.125], ["Pr", "4b", 0, 0.25, 0.375], ["O", "8e", 0, 0.25, 0.156]], "relaxed_in": "r²SCAN", "starting_structure": "a calculated one from the Materials Project"}, "ground_state": {"method": "r²SCAN", "program": "our DFT code", "energy_above_hull_meV_per_atom": 0, "magnetic_order_without_4f_moments": "none"}, "notes_on_the_results": {"notes": ["VASP then ran DD-RSH-CAM on two of the defect's structures and on the perfect cell, with the atoms held. Those are the states that were stable in r²SCAN or might become so, with any other spin that lay lowest in PBEsol but that neither of the two could hold, and the hybrid hasn't tested any other charge. The valence-band top is the perfect cell's highest level, moved by r²SCAN's step from its k-point to the true top, and the gap of 6.3 eV is DD-RSH-CAM's by our DFT code. The 4f electrons of Pr are held in the core, so any band edge, level or trapping that they would bring is left out. DD-RSH-CAM's share of exact exchange falls from 100% at short range to 27% at long range, which is the inverse of the crystal's electronic permittivity, and is half way between at 0.4 Å.", "As the Fermi level rises through the gap, the defect's charge goes from +1 to 0. (+1/0) isn't settled: at a charge of 0, the study in r²SCAN, with self-interaction taken out, traps its electron, and the hybrid binds it less than that study does, and by under 0.6 eV if at all, on a structure from that study. It isn't known whether the defect can turn negative.", "Counting from the valence-band top, the study from r²SCAN's energies, in HSE06's gap of 4.7 eV, has (+1/0) at 4.32 eV. That puts (+1/0) 0.42 eV below HSE06's conduction-band bottom. That study's energy at a charge of 0 isn't plain r²SCAN's, whose self-interaction tends to spread a carrier. The trapped electron's energy is taken from its orbital, as calculated in the same structure without that carrier.", "At a charge of +1, it has 6 O at 2.12 to 2.21 Å, where Pr had 6 O at 2.42 Å.", "With self-interaction taken out, the study in r²SCAN traps an electron 0.42 eV from the conduction-band bottom, at a charge of 0. Methods can differ by half an eV or more on such a carrier, even on one structure.", "Where Zr has a partly filled d or f shell, its levels are less sure, since its structures and spins come from semilocal functionals, and a hybrid too can misplace such a shell. At a charge of −1 the extra electrons spread widely from each of the search's usual starting structures that settled in PBEsol, whose conduction band lies too low. So three distorted starting structures were relaxed again at a k-point where that band lies 0.91 eV higher. None gave a settled structure with those electrons localised in the gap. A DX centre isn't ruled out.", "These further numbers aren't settled. A state at a charge of 0 isn't counted, since a carrier is bound less than in r²SCAN with its self-interaction taken out. If it is counted, then by DD-RSH-CAM's own states, at +1 and 0, (+1/0) lies 0.15 eV below the conduction-band bottom.", "No starting structure put a second electron into the first one's distortion, so a state with two may lie lower than any here, which would deepen its level or add one.", "The remaining notes are on the crystal's structure and ground state.", "Learned potentials relaxed some other structures of this formula and put them higher, and DFT didn't calculate them, so one may still be lower."]}, "run_times": {"this_property": ["Our DFT code, r²SCAN DFPT permittivity and Born charges with their ground state (8 atoms, 75 k-points, 144-point k-mesh for the field's response in a reduced basis, 384-point k-mesh for the sum of the electric susceptibility): 1.9 min on 4 vCPUs (AMD EPYC).", "Our DFT code, RPA@r²SCAN dielectric matrix at one q-point with its ground state (8 atoms, 9 k-points, 1,144 empty bands, 150 eV screening cutoff): 17 s on 16 vCPUs (Intel Xeon).", "Our DFT code, DD-RSH-CAM single point (8 atoms, 75 k-points): 17 s on 16 vCPUs (Intel Xeon).", "Our DFT code, DD-RSH-CAM's screened stand-in single point with band energies (8 atoms, 75 k-points, bands at 2 k-points): 34 s on 16 vCPUs (Intel Xeon).", "Our DFT code, r²SCAN single point (8 atoms, 75 k-points): 6 s on 4 vCPUs (Intel Xeon).", "Our DFT code, HSE06 single point with band energies (8 atoms, 75 k-points, bands at 2 k-points): 24 s on 16 vCPUs (AMD EPYC).", "Our DFT code, r²SCAN single point with band energies (8 atoms, 147 k-points, bands at 4 k-points): 8 s on 4 vCPUs (Intel Xeon).", "Our DFT code, r²SCAN DFPT Γ-point phonons, permittivity and Born charges with their ground state (8 atoms, 75 k-points, 144-point k-mesh for the field's response in a reduced basis, 384-point k-mesh for the sum of the electric susceptibility): 3.3 min on 4 vCPUs (AMD EPYC).", "pydefect, finite-size charge corrections, 15 runs: 2 to 4 s each on 4 vCPUs, summing to 41 s.", "Its runs, timed or not, include those on the perfect crystal, and the semilocal search for the defect's structures."]}}